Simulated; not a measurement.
{"material": "amorphous SiO₂/largely crystalline HfO₂ with an oxide layer of 50% Dy and 50% La, at 3.6×10¹⁴ cations/cm²", "family": "thinner and thicker dipole layers between amorphous silica and largely crystalline hafnia", "design": {"dopant": "La", "codopant": "Dy", "share": 50, "cations": 4}, "added_cations_1e14_per_cm2": {"Dy": 1.81, "La": 1.81}, "method": "Learned potentials made this structure. NEP89 quenched the two films, and PET-MAD relaxed them, and then, with every mass set to 25 u, melted the middle of the stack at 5000 K, held it at 3200 K for 4.5 ps, cooled it to 1400 K in 9 ps and then to 100 K, and relaxed it. r²SCAN in our DFT code at 500 eV (PAW, Γ point, dipole correction) then relaxed it for up to 12 steps, towards 0.12 eV/Å. Atoms tagged 0 stayed where the potentials put them, and those tagged 2 moved as one body. The undoped stacks' and crystalline oxides' values were calculated beforehand in our DFT code, with the same PAW files. A threshold shift is the vacuum step of a blank, which is the same stack with a layer of HfO₂, less this stack's. The learned potential is poor for open 4f shells, so it melted Y in place of Dy, and only the DFT relaxation tells the two apart. There Dy is trivalent, with its 4f electrons held in the core, so their levels are left out of the gap. The blank's layer has as many cations as this one. What HSE06 adds to the blank is taken from a blank with eight. No cell was tested for whether bonds still join the silica to the hafnia.", "check_against_measurements": "At this dose the method failed its check. With La, Al and Y, mean shifts from the blank were 0.165 V off, where predicting no shift gives 0.166, though the three came out in the measured order. From the stack with no layer, which wasn't the check's zero, they were 0.05 V off. The measured values were interpolated or scaled from other doses, and the other elements and quantities are unchecked at this one. Measured with Dy alone, in other stacks: about −0.25 V from a 1 nm cap, of which an unknown share reached the interface (Van Elshocht et al., Journal of Vacuum Science and Technology B 27, 209, 2009). Measured with La alone, in other stacks: −55 mV for each 10¹⁴/cm² (Suarez-Segovia et al., IEEE Electron Device Letters), and −0.35 V from a cap of unknown dose (Sato et al., VLSI Symposium 2008).", "limits": "There is no silicon channel, gate metal or fixed charge, and the layer was put at the interface by hand. The potentials have no explicit long-range electrostatics. PET-MAD's energies favour large dipoles more than r²SCAN's do, so it probably exaggerates differences between layers. The slab's free faces can set its gap. The melt's height is fixed by an assumed volume for each oxide, which the added thickness mostly repeats.", "note": "This is one small glass. Its step scatters from glass to glass by 0.6 to 1.2 V, depending on the layer, so only the mean of many is a prediction. A state's shares are as our DFT code divides it among the atoms, and another division would give other shares.", "caution": "Some of these results are doubtful; see the notes after them.", "zero_of_the_shifts": "The blank only adds HfO₂ to HfO₂, which should shift nothing, yet its vacuum step lies 0.21 ± 0.05 V from that of the stack with no layer, for an unknown cause. So the zero of these shifts is unsure by about that much, and those from the blank were mostly more negative than the measured ones.", "threshold_shift_of_all_cells_V": {"mean": -0.312, "standard_error": 0.072, "cells": 128, "mean_from_the_stack_with_no_layer": -0.099}, "r2SCAN": {"vacuum_step_hafnia_less_silica_eV": -2.066, "slab_gap_eV": 4.14, "highest_filled_state_shares": {"O": 0.95, "Si": 0.03, "Hf": 0.0, "La": 0.02, "Dy": 0.0}, "lowest_empty_state_shares": {"O": 0.4, "Si": 0.0, "Hf": 0.58, "La": 0.01, "Dy": 0.0}, "threshold_shift_V": 1.259, "largest_force_left_eV_per_angstrom": 0.118, "dopants": {"Dy": {"effective_coordination_number": 5.18, "oxygen_bond_angstrom": 2.286, "share_of_its_oxygens_on_Si": 0.27, "share_of_its_oxygens_on_Hf": 0.91}, "La": {"effective_coordination_number": 5.45, "oxygen_bond_angstrom": 2.441, "share_of_its_oxygens_on_Si": 0.5, "share_of_its_oxygens_on_Hf": 0.6}}, "Si_O_Si_bridges": 43, "oxygens_on_one_Si": 10, "O_O_bonds": 0}, "HSE06_on_that_structure": {"vacuum_step_hafnia_less_silica_eV": -2.252, "slab_gap_eV": 5.199}, "structure_from_the_learned_potentials": {"cell_angstrom": [10.5, 10.5, 28.0], "elements": "O Si Si O O Si Si O O Si O O Si O O O O O Si O O O O O O O O O Si O O Si O O O Si Si O O O Si O O O Si O O Si O O Si Si Si O Si O O O O Si O O Si Si Si O Si Si O O O O Hf Hf O Hf Hf O O O Hf Hf O O O O O O O O O O Hf O O O Hf Hf Hf O O O O O O Hf O Hf O O O O O O O O O Hf Hf Hf O O O Hf O O O Hf O O Hf Hf Hf O O Hf O O Hf O O Hf O Hf La O La O O O Dy O O Dy", "tags": "1000101111101001001100001010101011101111000010000101110001101010001001101211121122121222121222211212211122211212112222212111111212112122221111221111111111", "positions_angstrom": [[10.482, 0.353, 9.805], [2.773, 7.508, 6.199], [5.548, 6.995, 7.003], [3.584, 1.217, 7.944], [4.309, 3.594, 14.177], [3.217, 6.475, 8.709], [10.267, 4.6, 10.614], [3.753, 5.566, 12.582], [2.432, 1.263, 10.348], [6.192, 10.206, 10.782], [7.605, 2.605, 9.36], [2.497, 7.604, 7.798], [4.102, 5.214, 14.098], [8.548, 8.969, 6.041], [0.393, 4.509, 6.777], [10.311, 7.891, 12.914], [6.854, 7.806, 7.515], [10.115, 5.268, 9.14], [3.878, 1.144, 9.546], [6.838, 8.758, 11.196], [9.142, 8.653, 8.611], [6.147, 5.694, 6.241], [2.276, 0.732, 5.811], [8.913, 0.657, 7.578], [0.424, 3.081, 10.467], [10.33, 0.14, 5.434], [1.379, 2.614, 14.056], [8.212, 4.478, 7.485], [0.933, 1.086, 13.736], [4.796, 1.503, 5.661], [8.864, 4.518, 11.395], [2.027, 4.667, 6.731], [3.142, 6.612, 10.274], [2.127, 10.47, 13.733], [4.746, 10.292, 9.926], [0.05, 9.358, 9.032], [6.104, 3.308, 9.548], [6.493, 8.378, 13.92], [5.884, 0.509, 12.133], [2.164, 7.698, 12.283], [6.69, 4.342, 6.942], [7.545, 0.778, 5.318], [4.416, 7.71, 6.047], [2.776, 3.269, 6.321], [0.814, 1.47, 10.679], [5.593, 3.934, 8.084], [2.401, 5.958, 5.763], [9.656, 5.201, 7.593], [9.346, 6.672, 6.982], [7.175, 3.964, 13.337], [8.824, 0.057, 6.046], [3.499, 6.94, 11.784], [0.628, 7.434, 11.614], [0.592, 8.311, 10.204], [1.202, 10.078, 6.139], [2.55, 5.073, 8.219], [4.798, 6.534, 8.363], [0.606, 5.802, 11.362], [4.86, 2.367, 9.984], [6.364, 1.635, 6.074], [6.328, 4.373, 10.741], [6.475, 1.238, 7.657], [7.363, 4.764, 11.959], [3.366, 1.736, 6.428], [7.773, 1.135, 8.64], [0.888, 9.844, 7.729], [6.378, 7.793, 12.392], [8.456, 7.984, 7.307], [6.737, 3.186, 5.83], [4.752, 7.866, 12.094], [7.429, 0.121, 9.81], [1.851, 8.677, 5.545], [4.76, 3.421, 18.559], [4.572, 2.106, 22.257], [6.555, 2.588, 17.631], [8.1, 3.718, 18.368], [0.81, 8.237, 18.407], [2.821, 0.958, 22.681], [4.178, 4.087, 16.804], [9.976, 9.874, 18.98], [2.819, 10.023, 21.153], [6.324, 10.022, 21.152], [1.472, 9.542, 16.868], [4.571, 3.359, 20.675], [4.692, 9.586, 16.936], [6.324, 8.649, 22.622], [9.822, 8.648, 22.633], [8.082, 8.611, 20.67], [2.93, 9.726, 19.049], [2.819, 6.21, 22.682], [7.184, 7.717, 16.958], [4.572, 0.634, 20.866], [9.819, 4.768, 21.158], [8.071, 5.887, 20.862], [6.322, 0.957, 22.68], [2.597, 7.21, 18.765], [8.164, 8.832, 18.409], [4.571, 7.356, 22.254], [2.733, 5.743, 17.288], [1.063, 8.61, 20.67], [8.074, 3.361, 20.673], [9.516, 2.284, 17.885], [9.654, 8.79, 16.696], [6.25, 9.572, 18.986], [1.07, 0.638, 20.864], [2.818, 4.77, 21.16], [4.57, 5.884, 20.867], [0.794, 3.239, 18.534], [6.319, 4.626, 19.078], [6.323, 3.398, 22.628], [4.414, 1.467, 18.268], [8.073, 0.637, 20.861], [3.835, 8.378, 14.778], [9.511, 7.251, 18.666], [1.07, 3.359, 20.678], [2.817, 8.65, 22.621], [6.321, 6.209, 22.68], [8.073, 2.104, 22.255], [6.321, 4.771, 21.157], [5.514, 7.677, 15.587], [4.572, 8.609, 20.67], [4.507, 6.855, 17.236], [0.999, 6.793, 16.796], [6.136, 0.654, 17.228], [8.041, 4.665, 16.618], [6.077, 1.254, 15.364], [1.415, 4.059, 16.828], [8.073, 7.356, 22.253], [1.332, 1.434, 17.83], [9.817, 3.396, 22.631], [10.09, 0.345, 16.955], [2.932, 0.376, 17.326], [1.068, 7.357, 22.254], [2.812, 4.394, 18.982], [9.818, 6.205, 22.682], [9.822, 10.018, 21.155], [9.821, 0.953, 22.682], [1.069, 5.885, 20.866], [4.38, 8.36, 18.627], [9.86, 4.596, 19.004], [3.318, 1.419, 15.689], [2.648, 3.246, 15.374], [2.821, 3.399, 22.633], [1.07, 2.104, 22.26], [1.435, 8.383, 14.586], [8.038, 0.116, 17.31], [4.561, 0.08, 13.844], [2.8, 5.481, 15.065], [5.455, 5.831, 14.762], [0.388, 1.115, 12.21], [6.406, 3.548, 15.226], [7.062, 6.353, 12.228], [10.441, 0.639, 14.988], [9.199, 6.558, 16.638]]}, "structure_after_r2SCAN": {"cell_angstrom": [10.5, 10.5, 28.0], "elements": "O Si Si O O Si Si O O Si O O Si O O O O O Si O O O O O O O O O Si O O Si O O O Si Si O O O Si O O O Si O O Si O O Si Si Si O Si O O O O Si O O Si Si Si O Si Si O O O O Hf Hf O Hf Hf O O O Hf Hf O O O O O O O O O O Hf O O O Hf Hf Hf O O O O O O Hf O Hf O O O O O O O O O Hf Hf Hf O O O Hf O O O Hf O O Hf Hf Hf O O Hf O O Hf O O Hf O Hf La O La O O O Dy O O Dy", "tags": "1000101111101001001100001010101011101111000010000101110001101010001001101211121122121222121222211212211122211212112222212111111212112122221111221111111111", "positions_angstrom": [[10.475, 0.35, 9.778], [2.773, 7.508, 6.199], [5.548, 6.995, 7.003], [3.584, 1.217, 7.944], [4.31, 3.483, 14.051], [3.217, 6.475, 8.709], [10.283, 4.571, 10.592], [3.772, 5.504, 12.494], [2.444, 1.226, 10.352], [6.192, 10.145, 10.724], [7.607, 2.598, 9.362], [2.497, 7.604, 7.798], [4.117, 5.106, 13.996], [8.548, 8.969, 6.041], [0.393, 4.509, 6.777], [10.282, 7.826, 12.854], [6.854, 7.806, 7.515], [10.115, 5.268, 9.14], [3.884, 1.12, 9.532], [6.835, 8.685, 11.112], [9.142, 8.653, 8.611], [6.147, 5.694, 6.241], [2.276, 0.732, 5.811], [8.913, 0.657, 7.578], [0.447, 3.06, 10.441], [10.33, 0.14, 5.434], [1.357, 2.513, 13.989], [8.212, 4.478, 7.485], [0.899, 0.989, 13.667], [4.796, 1.503, 5.661], [8.88, 4.487, 11.373], [2.027, 4.667, 6.731], [3.116, 6.622, 10.261], [2.084, 10.37, 13.658], [4.747, 10.254, 9.873], [0.05, 9.358, 9.032], [6.1, 3.291, 9.533], [6.48, 8.33, 13.858], [5.872, 0.417, 12.087], [2.155, 7.654, 12.27], [6.69, 4.342, 6.942], [7.545, 0.778, 5.318], [4.416, 7.71, 6.047], [2.776, 3.269, 6.321], [0.822, 1.449, 10.648], [5.593, 3.934, 8.084], [2.401, 5.958, 5.763], [9.656, 5.201, 7.593], [9.346, 6.672, 6.982], [7.179, 3.868, 13.264], [8.824, 0.057, 6.046], [3.494, 6.907, 11.766], [0.632, 7.393, 11.568], [0.611, 8.298, 10.184], [1.202, 10.078, 6.139], [2.55, 5.073, 8.219], [4.798, 6.534, 8.363], [0.632, 5.76, 11.342], [4.87, 2.337, 9.981], [6.364, 1.635, 6.074], [6.326, 4.373, 10.708], [6.475, 1.238, 7.657], [7.372, 4.716, 11.919], [3.366, 1.736, 6.428], [7.773, 1.135, 8.64], [0.888, 9.844, 7.729], [6.39, 7.743, 12.329], [8.456, 7.984, 7.307], [6.737, 3.186, 5.83], [4.756, 7.83, 12.054], [7.437, 0.105, 9.796], [1.851, 8.677, 5.545], [4.778, 3.26, 18.435], [4.582, 1.909, 22.13], [6.577, 2.426, 17.524], [8.115, 3.57, 18.229], [0.818, 8.076, 18.278], [2.831, 0.761, 22.554], [4.219, 3.943, 16.683], [9.987, 9.701, 18.861], [2.828, 9.827, 21.027], [6.334, 9.825, 21.025], [1.473, 9.415, 16.775], [4.581, 3.162, 20.548], [4.705, 9.439, 16.807], [6.334, 8.452, 22.495], [9.832, 8.452, 22.506], [8.092, 8.414, 20.544], [2.946, 9.564, 18.927], [2.829, 6.014, 22.556], [7.208, 7.561, 16.831], [4.582, 0.438, 20.739], [9.829, 4.572, 21.031], [8.081, 5.69, 20.736], [6.332, 0.76, 22.553], [2.606, 7.057, 18.638], [8.166, 8.67, 18.271], [4.581, 7.16, 22.127], [2.756, 5.607, 17.168], [1.073, 8.414, 20.544], [8.084, 3.164, 20.546], [9.539, 2.148, 17.736], [9.666, 8.645, 16.562], [6.256, 9.395, 18.867], [1.08, 0.441, 20.738], [2.828, 4.573, 21.034], [4.58, 5.687, 20.74], [0.814, 3.097, 18.404], [6.334, 4.461, 18.957], [6.333, 3.202, 22.501], [4.43, 1.312, 18.153], [8.083, 0.441, 20.735], [3.804, 8.21, 14.7], [9.513, 7.088, 18.516], [1.08, 3.163, 20.551], [2.827, 8.453, 22.495], [6.331, 6.012, 22.554], [8.083, 1.908, 22.129], [6.331, 4.574, 21.03], [5.502, 7.555, 15.486], [4.582, 8.412, 20.544], [4.538, 6.701, 17.144], [1.007, 6.65, 16.67], [6.149, 0.509, 17.096], [8.039, 4.524, 16.501], [6.049, 1.13, 15.26], [1.444, 3.923, 16.714], [8.083, 7.16, 22.126], [1.35, 1.281, 17.772], [9.827, 3.2, 22.505], [10.095, 0.213, 16.865], [2.942, 0.243, 17.224], [1.078, 7.161, 22.128], [2.829, 4.233, 18.862], [9.828, 6.008, 22.556], [9.831, 9.822, 21.029], [9.831, 0.757, 22.556], [1.079, 5.688, 20.74], [4.395, 8.215, 18.506], [9.869, 4.432, 18.887], [3.305, 1.295, 15.594], [2.668, 3.122, 15.258], [2.831, 3.203, 22.506], [1.08, 1.907, 22.133], [1.367, 8.277, 14.535], [8.048, -0.031, 17.21], [4.53, -0.076, 13.752], [2.819, 5.364, 14.967], [5.468, 5.707, 14.672], [0.347, 1.066, 12.154], [6.389, 3.419, 15.139], [7.083, 6.304, 12.224], [10.411, 0.537, 14.914], [9.211, 6.416, 16.489]]}, "notes_on_the_results": {"known_limit": "Where our DFT code holds a lanthanide's 4f shell in the core, it uses pslibrary's PAW files with an added f projector. That projector was set by agreement with VASP, so a repeat in VASP isn't wholly independent. "}, "run_times": ["melt and quench of 2 cells with the learned potential PET-MAD, 64 runs (154 atoms): 1,974 to 5,751 s each on 4 vCPUs (AMD EPYC, Intel Xeon).", "r²SCAN relaxation in our DFT code, 128 runs (154 atoms): 101 to 719 s each on 16 vCPUs (AMD EPYC, Intel Xeon).", "HSE06 single point in our DFT code, 4 runs (154 atoms): 476 to 935 s each on 16 vCPUs (AMD EPYC, Intel Xeon)."]}